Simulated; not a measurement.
{"formula": "ZnWO4", "space_group": "P2/c", "property": "point defect", "of": {"defect": "Zn on W's site"}, "method": {"name": "HSE06 supercell at one k-point, with the atoms held where r²SCAN left them after a search in PBEsol, and corrected for its size", "program": "VASP 6.6.1, with our DFT code for the band gap and the permittivities, and pydefect 0.10.1 for the correction", "known_error": "This sort of defect wasn't checked systematically, but donors' levels deeper than 0.1 eV were 0.3 eV from measured ones on average, and anion vacancies' 0.5 eV; it binds localised holes less deeply than our study in r²SCAN, by up to 2 eV in the widest gaps."}, "notes": ["Charges from +4 to −4 were calculated, in a supercell of 96 atoms whose images lie 11.0 Å apart. There, at one mean-value k-point, away from Γ, VASP relaxed 36 defect structures with PBEsol, and then, with r²SCAN, the best at each charge that the defect held. A relaxation stops, often at its first step in the second functional, once it is predicted to gain under 4 meV more in the first or 8 meV in the second, and that gain is counted. One that runs out of steps may have up to 50 meV left. The size correction (after Kumagai and Oba) uses a static permittivity of 14 to 22 by axis.", "The remaining notes are on the crystal's structure and ground state.", "In a wide-gap oxide of Ti, V, Nb, Ta, Mo or W, the gap in r²SCAN is typically 0 to 15% below the measured edge of absorption, by our tests."], "caution": "Some of these results are doubtful; see the notes after them.", "values": {"stable_charges": null, "transition_levels": null}, "structure": {"cell": {"a": 4.675, "b": 5.725, "c": 4.912, "beta": 90.56}, "sites": [["Zn", "2e", 0, 0.1795, 0.25], ["W", "2f", 0.5, 0.683, 0.25], ["O", "4g", 0.2438, 0.124, 0.5969], ["O", "4g", 0.2832, 0.394, 0.0635]], "relaxed_in": "r²SCAN", "starting_structure": "a measured one from the Crystallography Open Database"}, "ground_state": {"method": "r²SCAN", "program": "our DFT code", "energy_above_hull_meV_per_atom": 0, "magnetic_order": "none"}, "notes_on_the_results": {"notes": ["VASP then ran HSE06 on nine of the defect's structures and on the perfect cell, with the atoms held. Those are the states that were stable in r²SCAN or might become so, and the hybrid hasn't tested any other charge. The valence-band top is the perfect cell's highest level, moved by r²SCAN's step from its k-point to the true top, and the gap of 4.4 eV is HSE06's by our DFT code. These values leave out spin–orbit coupling, which hardly changes the ground state's gap.", "Its levels in HSE06 aren't settled, since not every run finished soundly.", "Counting from the valence-band top, the study from r²SCAN's energies, in the same gap, has (+3/+2) at 0.25 eV; (+2/+1) at 0.30 eV; (+1/−1) at 1.62 eV; (−1/−2) at 1.89 eV; (−2/−3) unsettled at 2.40 eV; (−3/−4) at 2.72 eV. That study's energy at a charge of −3 isn't plain r²SCAN's, whose self-interaction tends to spread a carrier. The trapped hole's energy is taken from its orbital, as calculated in the same structure without that carrier. Not all of that study's levels are settled.", "These further numbers aren't settled. By HSE06's own states, at +3, +2, +1, 0, −1, −2, −3 and −4, (+3/+1) lies 0.46 eV above the valence-band top, (+1/−1) lies 1.22 eV above the valence-band top, (−1/−2) lies 2.19 eV below the conduction-band bottom, (−2/−3) lies 1.88 eV below the conduction-band bottom and (−3/−4) lies 1.68 eV below the conduction-band bottom.", "The remaining notes are on the crystal's structure and ground state.", "Learned potentials relaxed some other structures of this formula and put them higher, and DFT didn't calculate them, so one may still be lower."]}, "run_times": {"this_property": ["Our DFT code, r²SCAN single point (12 atoms, 72 k-points): 9 s on 4 vCPUs (Intel Xeon Platinum 8259CL).", "Our DFT code, HSE06 single point with band energies (12 atoms, 48 k-points, bands at 5 k-points): 36 s on 16 vCPUs (AMD EPYC).", "Our DFT code, r²SCAN single point with band energies (12 atoms, 160 k-points, bands at 4 k-points): 10 s on 4 vCPUs (Intel Xeon 6975P-C).", "Our DFT code, r²SCAN DFPT Γ-point phonons, permittivity and Born charges with their ground state (12 atoms, 72 k-points, further k-points of its own for the field's response): 55 s on 4 vCPUs (Intel Xeon 6975P-C).", "pydefect, finite-size charge corrections, 53 runs: 2 to 4 s each on 4 vCPUs, summing to 2.1 min.", "Its runs, timed or not, include those on the perfect crystal, and the semilocal search for the defect's structures."]}}